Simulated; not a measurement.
{"step": "AlH2(CH3O)* → AlH2* + CH3O*", "face": "Al₃Ta(110)", "about": "Part of a network of reactions for the thermal atomic layer deposition of Al3Ta on itself. The slab was cut from the crystal at rev-vdW-DF2's lattice (a = 3.846, c = 8.550 Å), and is 8.1 Å thick, with its lowest 57% of atoms held and Al outermost. In rev-vdW-DF2 it had the lowest surface energy of 23 endings of 9 low-index faces that aren't polar, each in its smallest cell, at chemical potentials midway between those of the film's equilibria with its two neighbouring solids. In rev-vdW-DF2's tests of this slab with Cl, CO and an adatom, a finer k-mesh than the energies' moved an energy of adsorption by up to 0.01 eV (0.7%), a wider cell (where the site was the same) by 0.01 eV (0.6%), and more held layers by 0.04 eV (2.3%), where the percentages are of those energies' mean size.", "method": "Plane-wave PAW DFT in our DFT code. rev-vdW-DF2 made the structures and vibrations, from starts that learned potentials proposed, and r²SCAN+rVV10, optB88-vdW and RPBE are single points on those structures. optB88-vdW is close kin to rev-vdW-DF2, so their agreement shows little, and RPBE has no dispersion, so it binds large fragments too weakly. A star marks what is adsorbed. Each fragment is alone in its cell on a clean face, where a film that grows is crowded and rough. Energies are electronic, with no zero-point energy unless they say so. The slab is Al66Ta18, with its lowest 48 atoms held, in a cell of 1.40 nm² by 25 Å, with a dipole correction. Its k-mesh is 2×2 shifted for structures and 3×3 for energies, which are extrapolated from a Gaussian smearing of 0.2 eV. Each energy had a search for lower electronic states. rev-vdW-DF2's also tested for a magnet, and the other methods have spin only where it found one. Wavenumbers are with the slab held still, so by the reduced mass the stretch of a bond to one of its atoms is too low, by up to about half where that atom is much the lighter. Reactants and products are each at their lowest found, and apart, from runs that aren't among those timed here. Free molecules and solids were relaxed in rev-vdW-DF2 too, in cells and meshes of their own, and each method has one cutoff for them and the slab. Atoms count as bonded within 1.22 times the sum of their covalent radii plus 0.1 Å, and hollows of different stacking aren't told apart.", "search": "The learned potential PET-MAD began 18 scans and 40 guesses with the bonds half made, and refined the lowest, which it also tried at 24 other places. Another learned potential climbed from 32 copies of the lowest tops. DFT tried 2 of the lowest paths, and a lower one may exist. Moves between sites and conformers are taken to be faster than the step. One calculator jumped between all these structures, which is the likely cause of any warning on its trajectory's energy.", "known_errors": ["Against 15 barriers of small molecules on Ru, Rh, Ir and NiAl, derived from measurements (three are those of functionals that match molecular beams, one of them RPBE), the mean absolute error was 0.41 eV (46% of the mean size) in rev-vdW-DF2, 0.50 (55%) in r²SCAN+rVV10, 0.35 (39%) in optB88-vdW and 0.16 (18%) in RPBE. On average rev-vdW-DF2 put the 7 from the gas 0.56 eV (77%) too low, the 5 splittings on the surface 0.29 eV (31%) too low and the 3 recombinations 0.28 eV (22%) too high. In rev-vdW-DF2, 29 differences between them of over 0.2 eV (0.87 on average) were 58% off, and 86% had the right sign. So rev-vdW-DF2 missed our pass mark (0.2 eV and 25%, with differences under 50% off and 85% right in sign). RPBE met it. Trends between faces are barely tested. No measured case had a halogen, a precursor or a large ligand, or was on Mo or a silicide.", "In all 26 whole reactions that were checked against tabulated enthalpies (of metal halides, carbonyls and RuO₄), all four methods put the way from the gaseous precursor to the film too far uphill, by a mean 1.6 to 1.9 eV a molecule (47% to 57% of the mean size). Their spread doesn't show this error, and how it's shared among the steps is unknown.", "A random 162 steps were searched again on PET-MAD alone, about three times as hard and from another seed. In rev-vdW-DF2 its top was over 0.1 eV lower (about 14% of a typical barrier) in 24, and that much higher in 11. Only 10 of the lower ones were converged saddles that lead to the products, and those were at most 0.5 eV lower.", "As a test of the program alone, VASP made r²SCAN+rVV10 single points on the same structures for 1099 steps of smaller fragments without spin. Its barriers differed from our DFT code's by a mean 0.004 eV (0.6% of their mean size), and by at most 0.03."], "outcome": "The top is a saddle that was converged on DFT's forces, with a negative curvature along its mode. DFT relaxations from its two sides gave the structures before and after it. Those could stop at 0.05 eV/Å, so either may be a shelf and no true minimum.", "top_above_the_reactants_eV": {"rev-vdW-DF2": 0.47, "r²SCAN+rVV10": 0.53, "optB88-vdW": 0.49, "RPBE": 0.52, "range": "0.06 eV, 12% of their mean size (0.06 eV without RPBE)"}, "top_above_the_free_molecule_eV": {"rev-vdW-DF2": -2.02, "r²SCAN+rVV10": -2.24, "optB88-vdW": -1.97, "RPBE": -1.32, "range": "0.92 eV, 49% of their mean size (0.27 eV without RPBE)", "signs": "agree"}, "reaction_energy_eV": {"rev-vdW-DF2": 0.66, "r²SCAN+rVV10": 0.72, "optB88-vdW": 0.68, "RPBE": 0.66, "range": "0.06 eV, 9% of their mean size (0.06 eV without RPBE)", "signs": "agree"}, "rates": {"about": "By transition-state theory, at kT/h over the highest in free energy of the top and the two sides, with no tunnelling, diffusion or count of equivalent paths. Where two fragments meet, a constant is per site, and is to be multiplied by both coverages. The adsorbate's atoms vibrate harmonically on a rigid slab, with imaginary modes and those under 50 cm⁻¹ raised to that, which understates the entropy of what is loosely bound.", "°C": [200, 300, 400], "forward": {"rev-vdW-DF2_zero_point_change_to_the_top_eV": -0.04, "rev-vdW-DF2_prefactor_over_the_top_at_300_°C_per_s": "2.7e+12", "log10_rate_constant_per_s": {"rev-vdW-DF2": [6.5, 7.8, 8.7], "r²SCAN+rVV10": [5.8, 7.2, 8.2], "optB88-vdW": [6.2, 7.6, 8.5], "RPBE": [6.5, 7.8, 8.7], "range": [0.7, 0.6, 0.5], "range_without_RPBE": [0.7, 0.6, 0.5]}}, "backward": "In every method its free energy only falls, so it's at the theory's ceiling of kT/h, about 1e13 per s.", "from_the_gas": {"about": "Of an ideal gas that is trapped at every collision, and then either leaves or takes this step, on 15 sites a nm².", "collisions_per_site_and_s_at_10_Pa": [10000.0, 9500.0, 8700.0], "log10_chance_per_collision": {"rev-vdW-DF2": [0.0, 0.0, 0.0], "r²SCAN+rVV10": [0.0, 0.0, 0.0], "optB88-vdW": [0.0, 0.0, 0.0], "RPBE": [0.0, 0.0, 0.0], "range": [0.0, 0.0, 0.0], "range_without_RPBE": [0.0, 0.0, 0.0]}}}, "in_rev-vdW-DF2": {"apart": {"AlH2(CH3O)*": "Al to 4 Al and 1 Ta; O to 1 Al; H to 1 Al", "AlH2*": "Al to 3 Al and 1 Ta; H to 1 Al", "CH3O*": "O to 2 Al"}, "along_the_path": {"before": {"eV_against_the_top_on_the_structures_mesh": -0.45, "parting_Al1–O6_Å": 1.87, "bonded": "Al to 4 Al and 1 Ta; O to 1 Al; H to 1 Al"}, "top": {"eV_against_the_top_on_the_structures_mesh": 0.0, "parting_Al1–O6_Å": 2.34, "bonded": "Al to 4 Al and 1 Ta; O to 2 Al; H to 1 Al"}, "after": {"eV_against_the_top_on_the_structures_mesh": -0.02, "parting_Al1–O6_Å": 2.72, "bonded": "Al to 4 Al and 1 Ta; O to 2 Al; H to 1 Al"}}, "at_the_top": {"bonds_to_the_slab_Å": {"Al1–Ta(s)": [2.68], "Al1–Al(s)": [2.7, 2.86, 3.01, 3.03], "O6–Al(s)": [1.96, 2.02], "H8–Al(s)": [1.76]}, "own_bonds_Å": {"C2–H3": 1.1, "C2–H4": 1.1, "C2–H5": 1.1, "Al1–O6": 2.34, "C2–O6": 1.46, "Al1–H7": 1.6, "Al1–H8": 1.83}, "bader_charge_e": -1.11, "bader_charges_e": {"Al1": 1.42, "C2": 0.42, "H3": 0.02, "H4": 0.02, "H5": 0.04, "O6": -1.48, "H7": -0.7, "H8": -0.85}, "work_function_eV": {"clean": 4.01, "with_it": 3.92}, "d_band_centre_of_the_bonded_atoms_when_clean_eV": 0.47, "largest_move_of_a_slab_atom_Å": 0.15, "wavenumbers_cm-1": "36i 83 106 142 174 220 262 285 315 387 492 591 914 1046 1125 1136 1265 1403 1432 1437 1819 2930 3008 3030", "structure_Å": "Al1 0.00 0.00 1.38; C2 -0.01 -3.23 2.63; H3 -0.43 -4.20 2.33; H4 1.02 -3.37 2.99; H5 -0.63 -2.77 3.41; O6 0.01 -2.34 1.47; H7 -0.73 0.02 2.80; H8 1.26 1.28 1.75; Ta(s) -0.07 -0.17 -1.29; Al(s) 1.34 -2.34 0.04; Al(s) -1.44 2.02 -0.05; Al(s) -1.42 -2.32 0.04; Al(s) 1.34 1.99 0.15"}}, "notes": ["No barrier was sought between the gas and its adsorbed state.", "In rev-vdW-DF2, r²SCAN+rVV10, optB88-vdW, RPBE the top lies below the reactants or the products, so the barrier is only the rise to the higher of those."], "run_times": ["a search for a fragment's poses with the learned potential PET-MAD (92 atoms): 946 s on 16 vCPUs (Intel Xeon).", "a search for a step's saddles with the learned potential PET-MAD (92 atoms): 597 s on 16 vCPUs (AMD EPYC).", "rev-vdW-DF2 search for a saddle and its ends in our DFT code, with the learned potential PET-MAD choosing the steps (92 atoms): 2,820 s on 16 vCPUs (Intel Xeon).", "rev-vdW-DF2 relaxation of a slab in our DFT code (84 atoms): 35 s on 16 vCPUs (AMD EPYC).", "rev-vdW-DF2 single point on a slab in our DFT code, with a search for lower electronic states, 3 runs (84 to 92 atoms): 18 to 258 s each on 16 vCPUs (AMD EPYC).", "r²SCAN+rVV10 single point on a slab in our DFT code, with a search for lower electronic states, 2 runs (84 to 92 atoms): 126 to 443 s each on 16 vCPUs (AMD EPYC, Intel Xeon).", "optB88-vdW single point on a slab in our DFT code, with a search for lower electronic states, 2 runs (84 to 92 atoms): 29 to 242 s each on 16 vCPUs (AMD EPYC, Intel Xeon).", "RPBE single point on a slab in our DFT code, with a search for lower electronic states, 2 runs (84 to 92 atoms): 28 to 40 s each on 16 vCPUs (AMD EPYC).", "searches for saddles and their ends with a learned potential, and not DFT (92 atoms): 20 s on one shared H100.", "rev-vdW-DF2 force constants of an adsorbate by finite differences in our DFT code, 2 runs (92 atoms): 354 to 561 s each on 16 vCPUs (AMD EPYC, Intel Xeon)."]}